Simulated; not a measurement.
{"formula": "Zn3Mn2O7", "space_group": "Cmc2_1", "property": "refractive index and optical absorption", "method": {"name": "r²SCAN+U by independent particles, moved to HSE06's gap, without excitons, local fields, phonons or spin–orbit coupling", "program": "dft", "known_error": "We have no test on magnets, and in our tests on 54 other crystals with direct gaps over 1.2 eV, it missed the refractive index measured below the gap by 3% on average."}, "notes": ["The onsets share the error of HSE06's gap. In our tests on 44 magnetic insulators of 3d metals, HSE06 missed the measured gap, mostly an edge of absorption, by 0.7 eV on average, and was usually too wide.", "The remaining notes are on the crystal's structure and ground state.", "In our tests on oxides, the gap in r²SCAN with a U missed measured ones by 0.5 eV on average, and was about as often too wide as too narrow.", "r²SCAN+U can choose the wrong magnetic order, or give one to a crystal that really has none."], "caution": "Some of these results are doubtful; see the notes after them.", "structure": {"cell": {"a": 17.787, "b": 5.039, "c": 5.121}, "sites": [["Zn", "4a", 0, 0.2462, 0], ["Zn", "8b", 0.1976, 0.2408, 0.1025], ["Mn", "8b", 0.1024, 0.2495, 0.545], ["O", "4a", 0, 0.3704, 0.6108], ["O", "8b", 0.0764, 0.0675, 0.2305], ["O", "8b", 0.132, 0.4373, 0.8502], ["O", "8b", 0.202, 0.1371, 0.4875]], "relaxed_in": "r²SCAN+U (U = 1.7 eV on Mn)", "starting_structure": "a calculated one from the Materials Project"}, "values": {"refractive_index_at_long_wavelengths": 2.55, "electronic_permittivity": 6.49, "refractive_index_at_589_nm": 2.83, "refractive_index_at_589_nm_by_polarisation": {"along a": 2.78, "along b": 2.85, "along c": 2.88}, "birefringence_at_long_wavelengths": 0.036, "birefringence_at_589_nm": 0.099, "abbe_number": null, "onset_of_direct_absorption_at_1_per_μm_eV": 2.42, "onset_above_band_gap_eV": 0.45, "onset_of_direct_absorption_at_10_per_μm_eV": 2.74, "direct_absorption_at_589_nm_per_μm": 0.11, "efficiency_of_an_ideal_solar_cell_0.5_μm_thick_by_direct_absorption_percent": 12.5}, "ground_state": {"method": "r²SCAN+U", "program": "dft", "energy_above_hull_meV_per_atom": 80, "magnetic_order": "ferromagnetic"}, "notes_on_the_results": {"notes": ["Every transition is moved up by 1.11 eV, which makes the least direct gap 2.08 eV, as in HSE06. The band gap in HSE06 is 1.97 eV, and without phonons nothing is absorbed between the two.", "The transition across r²SCAN+U's least direct gap, at Γ, is weak: its Kane energy 2|p|²/m is 0.04 eV, as a mean over polarisations (0.00 along a, 0.13 along b and 0.00 along c). The first transition at that point whose mean Kane energy is 1 eV or more lies 1.01 eV higher.", "Direct absorption that is under 1 per μm, but can still matter in a thick piece, begins at the least direct gap of 2.08 eV.", "The polarisations' onsets lie close together: their spread, from where one reaches 1 per μm to where all do, is 0.07 eV.", "Up to 9 eV, the mean ε₂, smoothed by 0.1 eV, has peaks of 5.2 at 3.2 eV and 7.9 at 4.8 eV.", "Light of 589 nm lies above the direct gap, so the index there is the real part of a complex one, which we haven't tested and which can change fast with the wavelength. The mean index rises by 0.4261 from 656 to 486 nm, for an Abbe number of 4.3, which doesn't count, since the crystal absorbs at or near those wavelengths.", "Sunlight (AM1.5G) offers 15.2 mA/cm² above the band gap of 1.97 eV, of which a film 500 nm thick on a mirror, with no reflection at its front, absorbs 8.2 by direct transitions. With only the radiative loss of a perfect absorber with that gap, a film's efficiency would be 12.5%. That is as uncertain as the absorption near the edge.", "The shift exceeds the gap that it corrects, so the strength of the absorption near the edge is uncertain. Where that absorption is strong, the index is uncertain too, even at long wavelengths. In a magnet one shift for all transitions is crude, and those within an ion's own shell, which colour many such crystals, are missing."]}, "run_times": {"this_property": ["HSE06 single point with band energies (24 atoms, 36 k-points, bands at 6 k-points, spin-polarised): 51 s on 16 vCPUs (AMD EPYC).", "r²SCAN+U single point with independent-particle optics (24 atoms, 192 k-points, 96-point k-mesh for the optics, 192 bands, k·p interpolation between the k-points, spin-polarised): 85 s on 16 vCPUs (AMD EPYC).", "r²SCAN+U single point with independent-particle optics (24 atoms, 192 k-points, 1 k-point for the optics, 50 empty bands, spin-polarised): 73 s on 16 vCPUs (AMD EPYC).", "Together these used 56 vCPU-minutes."]}}